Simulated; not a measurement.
{"formula": "TlPbVCl6", "space_group": "P312", "property": "refractive index and optical absorption", "method": {"name": "r²SCAN+U+rVV10 by independent particles, moved to HSE06's gap, without excitons, local fields, phonons or spin–orbit coupling", "program": "dft", "known_error": "We have no test on magnets, and in our tests on 54 other crystals with direct gaps over 1.2 eV, it missed the refractive index measured below the gap by 3% on average."}, "notes": ["HSE06 can hold up moments and open a false gap in a compound that is really a metal, as many with one d electron or a mixed valence are.", "The onsets share the error of HSE06's gap. In our tests on 44 magnetic insulators of 3d metals, HSE06 missed the measured gap, mostly an edge of absorption, by 0.7 eV on average, and was usually too wide.", "The remaining notes are on the crystal's structure and ground state.", "In our tests on five chlorides and bromides, the gap in r²SCAN with a U was up to 1.5 eV too narrow.", "r²SCAN+U+rVV10 can choose the wrong magnetic order, or give one to a crystal that really has none."], "caution": "Some of these results are doubtful; see the notes after them.", "structure": {"cell": {"a": 6.998, "c": 6.367}, "sites": [["Tl", "1a", 0, 0, 0], ["Pb", "1d", "1/3", "2/3", 0.5], ["V", "1f", "2/3", "1/3", 0.5], ["Cl", "6l", 0.3926, 0.0506, 0.7205]], "relaxed_in": "r²SCAN+U+rVV10 (U = 1 eV on V)", "starting_structure": "a calculated one from the Alexandria database"}, "values": {"refractive_index_at_long_wavelengths": 1.92, "electronic_permittivity": 3.68, "refractive_index_at_589_nm": 2.0, "refractive_index_at_589_nm_by_polarisation": {"across c": 2.04, "along c": 1.92}, "birefringence_at_long_wavelengths": 0.08, "birefringence_at_589_nm": 0.125, "abbe_number": null, "onset_of_direct_absorption_at_1_per_μm_eV": 2.45, "onset_above_band_gap_eV": 0.01, "onset_of_direct_absorption_at_10_per_μm_eV": 4.58, "direct_absorption_at_589_nm_per_μm": 0, "efficiency_of_an_ideal_solar_cell_0.5_μm_thick_by_direct_absorption_percent": 11.6}, "ground_state": {"method": "r²SCAN+U+rVV10", "program": "dft", "energy_above_hull_meV_per_atom": 67, "magnetic_order": "ferromagnetic", "kind_of_order_is_decided_in_this_method": false}, "notes_on_the_results": {"notes": ["Every transition is moved up by 1.28 eV, which makes the least direct gap 2.45 eV, as in HSE06. That is also its band gap, to within 0.02 eV.", "The transition across r²SCAN+U+rVV10's least direct gap, at M, is weak: its Kane energy 2|p|²/m is 0.09 eV, as a mean over polarisations (0.14 across c and 0.00 along c). No transition at that point up to 3.0 eV higher has a mean Kane energy of 1 eV.", "Some polarisation reaches 1 per μm at 2.45 eV, and at 3.46 eV all of them do, a spread of 1.01 eV. By axis, it is first reached at 2.45 eV across c and 3.46 eV along c. In between, the strongest absorption falls back to 1.1 per μm, at 3.28 eV.", "Up to 9 eV, the mean ε₂, smoothed by 0.1 eV, has 6 peaks, of which the lowest in energy and the most prominent are 0.53 at 2.6 eV, 3.0 at 5.7 eV, 6.3 at 7.1 eV and 5.7 at 7.9 eV.", "The mean index rises by 0.0634 from 656 to 486 nm, for an Abbe number of 15.8, which doesn't count, since the crystal absorbs at or near those wavelengths.", "Sunlight (AM1.5G) offers 7.0 mA/cm² above the band gap of 2.44 eV, of which a film 500 nm thick on a mirror, with no reflection at its front, absorbs 5.9. With only the radiative loss of a perfect absorber with that gap, a film's efficiency would be 11.6%. That is as uncertain as the absorption near the edge.", "The shift exceeds the gap that it corrects, so the strength of the absorption near the edge is uncertain. Where that absorption is strong, the index is uncertain too, even at long wavelengths. In a magnet one shift for all transitions is crude, and those within an ion's own shell, which colour many such crystals, are missing. If p, d or f levels of Tl and Pb form a band edge, spin–orbit coupling mixes them, which can brighten a weak or forbidden transition, though not one that parity forbids, and can shrink the spread between polarisations.", "The remaining notes are on the crystal's structure and ground state.", "The magnetic order is undecided, since the lowest states are too close to rank with confidence.", "The gap depends on the order: in r²SCAN+U+rVV10 and on the same k-points, another state, with opposed spins and no net moment, has a gap that is 0.13 eV wider."]}, "run_times": {"this_property": ["HSE06 single point with band energies (9 atoms, 36 k-points, bands at 3 k-points, spin-polarised): 21 s on 16 vCPUs (AMD EPYC).", "r²SCAN+U+rVV10 single point with independent-particle optics (9 atoms, 150 k-points, 95 bands, k·p interpolation between the k-points, spin-polarised): 2.6 min on 4 vCPUs (Intel Xeon).", "r²SCAN+U+rVV10 single point with independent-particle optics (9 atoms, 150 k-points, 1 k-point for the optics, 20 empty bands, spin-polarised): 2.1 min on 4 vCPUs (Intel Xeon).", "Together these used 25 vCPU-minutes."]}}